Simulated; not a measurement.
{"material": "amorphous Si₃N₄ on monolayer MoS₂", "family": "amorphous insulators on monolayer channels", "design": {"channel": "MoS2", "host": "Si", "guest": null, "share": 0.3, "nitrogen": 1}, "what": "one periodic stack of amorphous Si₃N₄ and monolayer MoS₂, with two interfaces", "formula": "Mo12H8N88S24Si64", "method": "A stack is periodic, with one perfect trigonal prismatic sheet of 12 formula units between the two faces of a film of the insulator. The film was melted and quenched alone by the learned potential PET-MAD, with every mass set to 25 u, and four hydrogens on each face, which extra anions balance (two H₂O in an oxide). Restraints kept it within 21 Å, the anions apart, and each hydrogen on an anion near its face. That potential, with D3's dispersion, laid the sheet on the film and set the stack's height. Then r²SCAN+rVV10 relaxed its atoms for up to about eight steps at Γ, and r²SCAN at one other k-point lined up the sheet and the film's middle by the potentials at their atoms. The insulator's edges are medians over 4 cells of the glass alone, which PET-MAD quenched and r²SCAN relaxed. They are from PBE0 with 1/ε∞ of exact exchange, in one snapshot of PET-MAD's zero-point and 300 K vibrations. The sheet is cut from the 2H crystal, as r²SCAN+rVV10 relaxes that. Its edges are the free sheet's in HSE06, each moved as spin–orbit coupling moves r²SCAN's. The code is our DFT code, but for the crystal, the spin–orbit shifts and the glass's ε∞, which are VASP's.", "check_against_measurements": {"summary": "This method failed its check, against 20 barriers for holes by photoemission on MoS₂ and WS₂ of one or more layers. A change of insulator was 1.31 eV off (root mean square), where 0.5 was allowed and predicting no change gives 1.28. The values were 1.0 eV off, and the worst, one each of TiO₂ and ZnO, 2.5 eV. Three changes of channel on silica were 0.95 eV off, against 0.57. Six conduction edges by internal photoemission were from 0.4 eV too low to 1.4 eV too high. These figures are from before hydrogen was tethered to the anions in the melt. The channel's gap, which the barrier for electrons subtracts, is unchecked, as are the density, the permittivity and the bonds.", "properties": {}}, "caveats": ["The barriers rest on the dipoles of the film's faces, which the potential and the assumed amount of hydrogen set, and the standard errors leave that out. The potential feels no long-range field, and nothing keeps a film unpolarised. So a stack's barriers are for the film's middle, between faces whose own can differ by 2 eV. An insulator that is grown on a sheet may meet it quite differently, and its screening of the sheet's gap isn't included.", "A stack has a gap if r²SCAN gives it over 0.3 eV at its one k-point. The others are averaged in, and the mean is unsound if they are the majority.", "By our own rule, a cell is partly crystallised if its cations' strongest Bragg peak is over half a perfect crystal's. Glassy ones have 0.15 to 0.4 of it, and some lie between.", "The hybrid's gaps of these glasses can miss those of real films by about 2 eV either way. Silica's is 9.9 eV against a measured 8.9 (Afanas'ev and Stesmans, 2000).", "The quick quench leaves defects in some films, such as molecules of water, or silicon with under four anions."], "this_stack": {"electron_barrier_ev": 1.85, "hole_barrier_ev": 0.717, "r2scan_gap_at_one_k_point_ev": 0.804}, "mean_of_all_stacks": {"electron_barrier_ev": 1.684, "hole_barrier_ev": 0.883, "percent_with_a_gap": 62.5}, "partly_crystallised": false, "strongest_bragg_peak_of_the_cations": 0.191, "closest_pair_across_without_hydrogen": {"atoms": "S–N", "angstrom": 3.13}, "hydrogens_on_no_anion": 0, "oxygens_with_two_or_more_hydrogens": 0, "silicons_with_under_four_anions": 2, "quench_ps": 13.8, "structure_from_learned_potential": {"lattice_angstrom": [[11.0, 0.0, 0.0], [-5.5, 9.526, 0.0], [0.0, 0.0, 26.006]], "sites_fractional": [["Mo", 0.1617, 0.6589, 0.0503], ["S", 0.8282, 0.3269, 0.9892], ["S", 0.8302, 0.3267, 0.109], ["Mo", 0.3291, 0.993, 0.05], ["S", 0.9966, 0.6594, 0.9897], ["S", 0.9951, 0.6605, 0.1094], ["Mo", 0.1638, 0.1603, 0.0479], ["S", 0.8287, 0.8251, 0.9889], ["S", 0.83, 0.8275, 0.1085], ["Mo", 0.3296, 0.4935, 0.0493], ["S", 0.9958, 0.1601, 0.9883], ["S", 0.9957, 0.1588, 0.1059], ["Mo", 0.4967, 0.8267, 0.0502], ["S", 0.1637, 0.4948, 0.9894], ["S", 0.1618, 0.4917, 0.1092], ["Mo", 0.496, 0.3272, 0.0496], ["S", 0.1633, 0.9923, 0.9891], ["S", 0.161, 0.9943, 0.1085], ["Mo", 0.6626, 0.6601, 0.0494], ["S", 0.3315, 0.3288, 0.9889], ["S", 0.3281, 0.3262, 0.1088], ["Mo", 0.8278, 0.9922, 0.048], ["S", 0.4965, 0.661, 0.9899], ["S", 0.4962, 0.6596, 0.1096], ["Mo", 0.6625, 0.1601, 0.0494], ["S", 0.3288, 0.8238, 0.9916], ["S", 0.3292, 0.8261, 0.1101], ["Mo", 0.8295, 0.4934, 0.0495], ["S", 0.4957, 0.1608, 0.9904], ["S", 0.4967, 0.1611, 0.1095], ["Mo", 0.9962, 0.8265, 0.0489], ["S", 0.6627, 0.4935, 0.9898], ["S", 0.663, 0.494, 0.1094], ["Mo", 0.9958, 0.327, 0.0483], ["S", 0.6602, 0.993, 0.9893], ["S", 0.6639, 0.995, 0.1091], ["N", 0.8396, 0.7998, 0.6733], ["N", 0.5192, 0.3488, 0.6168], ["Si", 0.5323, 0.509, 0.5993], ["N", 0.7611, 0.5615, 0.3904], ["N", 0.9268, 0.0682, 0.5837], ["N", 0.7143, 0.5768, 0.5957], ["Si", 0.921, 0.2584, 0.2706], ["Si", 0.8033, 0.6691, 0.7153], ["Si", 0.1184, 0.0083, 0.4223], ["Si", 0.7088, 0.3944, 0.4089], ["N", 0.1065, 0.298, 0.7417], ["N", 0.0297, 0.8484, 0.3883], ["N", 0.1554, 0.4441, 0.8299], ["Si", 0.698, 0.4309, 0.6297], ["N", 0.8987, 0.9826, 0.4933], ["N", 0.7869, 0.3345, 0.6179], ["N", 0.4815, 0.8987, 0.268], ["N", 0.8593, 0.958, 0.7575], ["N", 0.2732, 0.5931, 0.2963], ["Si", 0.1125, 0.2181, 0.356], ["Si", 0.1429, 0.0731, 0.8198], ["N", 0.5001, 0.9055, 0.6425], ["N", 0.7526, 0.5059, 0.6906], ["N", 0.7107, 0.4263, 0.2967], ["Si", 0.331, 0.565, 0.8151], ["N", 0.9254, 0.3845, 0.7171], ["N", 0.2144, 0.105, 0.7585], ["N", 0.4731, 0.144, 0.3082], ["Si", 0.5373, 0.5481, 0.7853], ["Si", 0.3449, 0.0632, 0.7449], ["Si", 0.954, 0.3917, 0.5892], ["N", 0.2255, 0.3952, 0.3766], ["N", 0.7757, 0.8934, 0.8466], ["Si", 0.1143, 0.8683, 0.2607], ["Si", 0.8076, 0.752, 0.6072], ["N", 0.0454, 0.6903, 0.2503], ["N", 0.5501, 0.3006, 0.8679], ["N", 0.9725, 0.8209, 0.5771], ["N", 0.483, 0.0493, 0.4899], ["Si", 0.8136, 0.8421, 0.2767], ["N", 0.2659, 0.5565, 0.4713], ["N", 0.9483, 0.2982, 0.5349], ["Si", 0.0572, 0.1189, 0.2701], ["N", 0.1569, 0.0049, 0.4881], ["N", 0.742, 0.9063, 0.2314], ["Si", 0.8858, 0.9697, 0.6932], ["Si", 0.3221, 0.3163, 0.5315], ["N", 0.0216, 0.0886, 0.4046], ["Si", 0.6609, 0.247, 0.3086], ["N", 0.4075, 0.2247, 0.5077], ["N", 0.7687, 0.0232, 0.6641], ["Si", 0.3073, 0.0108, 0.5223], ["N", 0.9362, 0.7472, 0.4754], ["N", 0.5384, 0.3172, 0.4275], ["Si", 0.3602, 0.1992, 0.6294], ["N", 0.3771, 0.9744, 0.8866], ["N", 0.0005, 0.5552, 0.4939], ["Si", 0.8188, 0.2382, 0.6637], ["N", 0.4369, 0.706, 0.3847], ["N", 0.5013, 0.3813, 0.7815], ["Si", 0.2193, 0.6405, 0.625], ["Si", 0.8598, 0.4914, 0.7348], ["N", 0.0544, 0.568, 0.5975], ["Si", 0.3459, 0.7181, 0.4369], ["Si", 0.3102, 0.1078, 0.3337], ["Si", 0.9887, 0.8931, 0.5133], ["Si", 0.6114, 0.7522, 0.3665], ["N", 0.7621, 0.3807, 0.7841], ["N", 0.0015, 0.3002, 0.6386], ["N", 0.8018, 0.6832, 0.2936], ["Si", 0.8056, 0.221, 0.4168], ["Si", 0.0807, 0.396, 0.6962], ["Si", 0.3652, 0.2544, 0.4428], ["Si", 0.3848, 0.6252, 0.5224], ["Si", 0.3562, 0.5515, 0.346], ["N", 0.2717, 0.9697, 0.2298], ["N", 0.3762, 0.085, 0.6801], ["N", 0.228, 0.5417, 0.6769], ["Si", 0.8933, 0.5745, 0.2885], ["N", 0.4352, 0.4972, 0.5438], ["Si", 0.8823, 0.1125, 0.5266], ["Si", 0.7917, 0.2535, 0.7611], ["Si", 0.6055, 0.9828, 0.6968], ["N", 0.7349, 0.2774, 0.3708], ["N", 0.4961, 0.5978, 0.6494], ["Si", 0.5925, 0.3075, 0.8024], ["Si", 0.1798, 0.2024, 0.7162], ["N", 0.5331, 0.8944, 0.749], ["N", 0.9595, 0.6687, 0.7436], ["Si", 0.4203, 0.1244, 0.857], ["Si", 0.4252, 0.349, 0.8467], ["N", 0.012, 0.2077, 0.2265], ["Si", 0.7505, 0.9797, 0.5975], ["N", 0.748, 0.3137, 0.4656], ["Si", 0.835, 0.8248, 0.8007], ["N", 0.7344, 0.1565, 0.2758], ["N", 0.7033, 0.0366, 0.5435], ["N", 0.4063, 0.5595, 0.7538], ["N", 0.9989, 0.939, 0.2626], ["N", 0.7341, 0.0507, 0.4392], ["Si", 0.1756, 0.3955, 0.4401], ["Si", 0.8477, 0.9805, 0.4299], ["Si", 0.3907, 0.9772, 0.2761], ["N", 0.2879, 0.169, 0.8581], ["N", 0.3135, 0.3208, 0.6809], ["Si", 0.863, 0.0471, 0.8129], ["Si", 0.1327, 0.7808, 0.3682], ["N", 0.6773, 0.8036, 0.5934], ["N", 0.5314, 0.5743, 0.3396], ["Si", 0.0886, 0.7192, 0.4779], ["N", 0.4769, 0.1275, 0.792], ["Si", 0.3601, 0.9547, 0.6354], ["Si", 0.3634, 0.4972, 0.6915], ["N", 0.2611, 0.8791, 0.7629], ["N", 0.229, 0.2275, 0.5861], ["Si", 0.6541, 0.9634, 0.2732], ["N", 0.207, 0.1751, 0.3104], ["N", 0.3469, 0.0557, 0.5875], ["N", 0.2849, 0.1214, 0.399], ["N", 0.0368, 0.1384, 0.832], ["N", 0.0313, 0.6189, 0.3409], ["Si", 0.3851, 0.8263, 0.7788], ["Si", 0.6715, 0.5467, 0.3273], ["N", 0.0217, 0.8786, 0.8136], ["N", 0.718, 0.6674, 0.7727], ["N", 0.9851, 0.3249, 0.4348], ["Si", 0.508, 0.7486, 0.62], ["N", 0.0535, 0.0886, 0.6732], ["Si", 0.0718, 0.1762, 0.6166], ["N", 0.2148, 0.764, 0.4245], ["N", 0.9796, 0.1829, 0.3162], ["Si", 0.0935, 0.752, 0.5835], ["Si", 0.0887, 0.8043, 0.7749], ["Si", 0.5575, 0.2269, 0.4804], ["N", 0.2328, 0.917, 0.3201], ["N", 0.3368, 0.7167, 0.8263], ["N", 0.7534, 0.8039, 0.4112], ["N", 0.1958, 0.8176, 0.5292], ["N", 0.964, 0.4289, 0.271], ["Si", 0.5873, 0.9705, 0.4919], ["Si", 0.8616, 0.7293, 0.4158], ["Si", 0.9321, 0.3927, 0.4849], ["N", 0.4738, 0.7915, 0.4871], ["N", 0.4457, 0.5171, 0.8466], ["Si", 0.0529, 0.2866, 0.8045], ["N", 0.6887, 0.1635, 0.7101], ["N", 0.253, 0.3079, 0.4703], ["N", 0.211, 0.7933, 0.6361], ["N", 0.8633, 0.2006, 0.8054], ["N", 0.3568, 0.6755, 0.5828], ["Si", 0.1082, 0.5784, 0.289], ["N", 0.7038, 0.8774, 0.3208], ["H", 0.0208, 0.2166, 0.188], ["H", 0.7804, 0.9415, 0.196], ["H", 0.3502, 0.6864, 0.28], ["H", 0.2878, 0.977, 0.1915], ["H", 0.7758, 0.8815, 0.8852], ["H", 0.3247, 0.9492, 0.9202], ["H", 0.394, 0.8967, 0.8741], ["H", 0.1248, 0.4758, 0.8615]]}, "structure_after_r2scan": {"lattice_angstrom": [[11.0, 0.0, 0.0], [-5.5, 9.526, 0.0], [0.0, 0.0, 26.006]], "sites_fractional": [["Mo", 0.0697, 0.6258, 0.0491], ["S", 0.7375, 0.2933, 0.9883], ["S", 0.7378, 0.2934, 0.1087], ["Mo", 0.2374, 0.96, 0.049], ["S", 0.904, 0.626, 0.9885], ["S", 0.9032, 0.6262, 0.109], ["Mo", 0.0709, 0.1264, 0.0482], ["S", 0.7376, 0.7925, 0.9882], ["S", 0.7373, 0.7925, 0.1082], ["Mo", 0.2371, 0.4602, 0.0487], ["S", 0.904, 0.1263, 0.988], ["S", 0.9026, 0.1254, 0.1076], ["Mo", 0.4043, 0.7932, 0.0489], ["S", 0.0707, 0.4603, 0.9885], ["S", 0.0701, 0.4592, 0.109], ["Mo", 0.4042, 0.2947, 0.0488], ["S", 0.0715, 0.9598, 0.9883], ["S", 0.0705, 0.9599, 0.1089], ["Mo", 0.5705, 0.6263, 0.0484], ["S", 0.2376, 0.2942, 0.9883], ["S", 0.237, 0.2934, 0.1086], ["Mo", 0.7368, 0.959, 0.0481], ["S", 0.4037, 0.6268, 0.9885], ["S", 0.4042, 0.6265, 0.1088], ["Mo", 0.5717, 0.1266, 0.0485], ["S", 0.2362, 0.7918, 0.9895], ["S", 0.2371, 0.7925, 0.1091], ["Mo", 0.737, 0.4597, 0.0485], ["S", 0.4045, 0.1289, 0.9896], ["S", 0.4057, 0.128, 0.1085], ["Mo", 0.9045, 0.793, 0.0484], ["S", 0.5704, 0.4601, 0.9884], ["S", 0.5711, 0.4607, 0.1088], ["Mo", 0.9039, 0.2933, 0.0483], ["S", 0.5704, 0.9593, 0.9884], ["S", 0.5714, 0.9599, 0.1089], ["N", 0.8593, 0.8066, 0.6738], ["N", 0.5397, 0.3561, 0.6174], ["Si", 0.5522, 0.516, 0.5997], ["N", 0.7813, 0.569, 0.3894], ["N", 0.9471, 0.0772, 0.5839], ["N", 0.7346, 0.5841, 0.5967], ["Si", 0.9425, 0.2663, 0.269], ["Si", 0.8218, 0.6753, 0.7156], ["Si", 0.1389, 0.0156, 0.4214], ["Si", 0.7283, 0.4018, 0.4082], ["N", 0.126, 0.305, 0.7425], ["N", 0.0495, 0.8547, 0.3879], ["N", 0.174, 0.4525, 0.8305], ["Si", 0.718, 0.4381, 0.63], ["N", 0.9196, 0.99, 0.4932], ["N", 0.8079, 0.3427, 0.6184], ["N", 0.5022, 0.9065, 0.2676], ["N", 0.8792, 0.9641, 0.7582], ["N", 0.2948, 0.6013, 0.2958], ["Si", 0.1333, 0.2261, 0.3554], ["Si", 0.162, 0.0795, 0.8209], ["N", 0.5205, 0.9118, 0.643], ["N", 0.7734, 0.5128, 0.6911], ["N", 0.732, 0.4341, 0.2959], ["Si", 0.3505, 0.5727, 0.8163], ["N", 0.9466, 0.392, 0.718], ["N", 0.2349, 0.1122, 0.7598], ["N", 0.4949, 0.1509, 0.3085], ["Si", 0.557, 0.5556, 0.7864], ["Si", 0.3659, 0.0711, 0.7458], ["Si", 0.9741, 0.4003, 0.5889], ["N", 0.2473, 0.4031, 0.3764], ["N", 0.7945, 0.9009, 0.8471], ["Si", 0.1356, 0.8761, 0.2605], ["Si", 0.8285, 0.7598, 0.6072], ["N", 0.0684, 0.6988, 0.2491], ["N", 0.569, 0.3061, 0.8688], ["N", 0.9929, 0.8278, 0.5771], ["N", 0.5043, 0.0576, 0.4896], ["Si", 0.835, 0.8504, 0.2761], ["N", 0.2885, 0.5638, 0.4709], ["N", 0.9678, 0.3057, 0.5351], ["Si", 0.0789, 0.1265, 0.2695], ["N", 0.1771, 0.0111, 0.4874], ["N", 0.766, 0.9176, 0.2308], ["Si", 0.906, 0.9765, 0.6937], ["Si", 0.3432, 0.3237, 0.5313], ["N", 0.0418, 0.0961, 0.4039], ["Si", 0.6828, 0.2547, 0.3078], ["N", 0.4264, 0.23, 0.5079], ["N", 0.7901, 0.0299, 0.6645], ["Si", 0.3282, 0.019, 0.5219], ["N", 0.9541, 0.7514, 0.4754], ["N", 0.5594, 0.3269, 0.4286], ["Si", 0.3813, 0.2053, 0.6291], ["N", 0.3962, 0.9779, 0.8866], ["N", 0.0262, 0.5639, 0.4972], ["Si", 0.8402, 0.2469, 0.6641], ["N", 0.4581, 0.7136, 0.3847], ["N", 0.5227, 0.3897, 0.7829], ["Si", 0.24, 0.6488, 0.6257], ["Si", 0.8808, 0.4991, 0.7355], ["N", 0.0747, 0.5763, 0.5991], ["Si", 0.3671, 0.7253, 0.4368], ["Si", 0.3316, 0.1155, 0.3334], ["Si", 0.0084, 0.8989, 0.5126], ["Si", 0.6321, 0.7592, 0.3664], ["N", 0.783, 0.3886, 0.7849], ["N", 0.0223, 0.3086, 0.6391], ["N", 0.8223, 0.6905, 0.2919], ["Si", 0.8262, 0.2298, 0.4167], ["Si", 0.102, 0.4037, 0.6965], ["Si", 0.3846, 0.2611, 0.4426], ["Si", 0.4057, 0.6331, 0.5223], ["Si", 0.3779, 0.5595, 0.3454], ["N", 0.293, 0.98, 0.2297], ["N", 0.3958, 0.0919, 0.6807], ["N", 0.2491, 0.5504, 0.6779], ["Si", 0.9149, 0.5832, 0.2871], ["N", 0.4555, 0.5047, 0.5444], ["Si", 0.9025, 0.1204, 0.5262], ["Si", 0.8104, 0.2603, 0.7614], ["Si", 0.6268, 0.9903, 0.6969], ["N", 0.7544, 0.2837, 0.3704], ["N", 0.5163, 0.6044, 0.65], ["Si", 0.6139, 0.3156, 0.8035], ["Si", 0.1999, 0.2094, 0.7171], ["N", 0.5544, 0.9016, 0.7491], ["N", 0.9794, 0.676, 0.7445], ["Si", 0.4402, 0.1302, 0.8582], ["Si", 0.4454, 0.3555, 0.8478], ["N", 0.0359, 0.216, 0.225], ["Si", 0.7713, 0.9872, 0.5975], ["N", 0.7692, 0.3232, 0.4654], ["Si", 0.8554, 0.8317, 0.8016], ["N", 0.7559, 0.1644, 0.2745], ["N", 0.7236, 0.0428, 0.5436], ["N", 0.4255, 0.5666, 0.7551], ["N", 0.0198, 0.9464, 0.2624], ["N", 0.7562, 0.0596, 0.44], ["Si", 0.1962, 0.403, 0.4397], ["Si", 0.8687, 0.988, 0.4297], ["Si", 0.4118, 0.9851, 0.2758], ["N", 0.3079, 0.1749, 0.8593], ["N", 0.3341, 0.3291, 0.6823], ["Si", 0.8831, 0.0547, 0.8134], ["Si", 0.1527, 0.7869, 0.3679], ["N", 0.6975, 0.8105, 0.5943], ["N", 0.5525, 0.5816, 0.3394], ["Si", 0.1101, 0.7262, 0.478], ["N", 0.4987, 0.1356, 0.7929], ["Si", 0.3818, 0.9625, 0.6357], ["Si", 0.3843, 0.5051, 0.6924], ["N", 0.2822, 0.8875, 0.7638], ["N", 0.2507, 0.2353, 0.5871], ["Si", 0.6751, 0.9714, 0.2725], ["N", 0.2279, 0.1821, 0.3103], ["N", 0.3696, 0.0638, 0.5878], ["N", 0.3064, 0.1285, 0.3988], ["N", 0.057, 0.1465, 0.8325], ["N", 0.052, 0.6258, 0.3402], ["Si", 0.4062, 0.8342, 0.7789], ["Si", 0.6933, 0.5549, 0.3265], ["N", 0.0415, 0.8853, 0.8149], ["N", 0.738, 0.674, 0.7736], ["N", 0.0063, 0.3358, 0.4343], ["Si", 0.5282, 0.7549, 0.6202], ["N", 0.0739, 0.0958, 0.6739], ["Si", 0.092, 0.1834, 0.617], ["N", 0.2349, 0.77, 0.4246], ["N", 0.0022, 0.1928, 0.3149], ["Si", 0.1147, 0.76, 0.5836], ["Si", 0.1092, 0.811, 0.776], ["Si", 0.5781, 0.2348, 0.4803], ["N", 0.2541, 0.9245, 0.32], ["N", 0.3594, 0.726, 0.8269], ["N", 0.7739, 0.8113, 0.411], ["N", 0.2165, 0.8268, 0.5295], ["N", 0.9854, 0.4371, 0.2692], ["Si", 0.608, 0.9783, 0.4918], ["Si", 0.8818, 0.7361, 0.4155], ["Si", 0.9537, 0.4024, 0.4848], ["N", 0.4941, 0.7991, 0.4877], ["N", 0.4638, 0.523, 0.848], ["Si", 0.0722, 0.2944, 0.8051], ["N", 0.7092, 0.1708, 0.7102], ["N", 0.2741, 0.3158, 0.4704], ["N", 0.2323, 0.802, 0.6363], ["N", 0.8824, 0.2073, 0.8058], ["N", 0.3767, 0.682, 0.5833], ["Si", 0.1292, 0.5856, 0.2881], ["N", 0.7225, 0.8822, 0.3197], ["H", 0.0453, 0.2235, 0.1865], ["H", 0.8123, 0.9609, 0.197], ["H", 0.371, 0.6967, 0.2803], ["H", 0.3099, 0.9906, 0.1915], ["H", 0.7925, 0.8894, 0.8857], ["H", 0.3318, 0.9446, 0.9173], ["H", 0.4157, 0.9015, 0.8741], ["H", 0.1446, 0.4825, 0.8629]]}, "definitions": "The barrier for holes is the channel's valence edge less the insulator's, and that for electrons is the insulator's conduction edge less the channel's. By our own rule, the glass's valence edge passes over one filled level for every 20 anions, which in oxides usually puts it 0.2 to 0.7 eV under the highest, and with nitrogen can put it further. Its conduction edge passes over up to as many empty levels that are spread over fewer than ten atoms.", "run_times": ["r²SCAN and HSE06 on the channel in our DFT code, 2 runs (3 to 12 atoms): 8 to 30 s each on 16 vCPUs (AMD EPYC, Intel Xeon).", "melt, quench and vibrations of the glass with PET-MAD, 6 runs (133 atoms): 1,193 to 2,616 s each on 4 vCPUs (AMD EPYC, Intel Xeon).", "r²SCAN relaxation of the glass in our DFT code, 4 runs (133 atoms): 79 to 290 s each on 16 vCPUs (AMD EPYC, Intel Xeon).", "levels of the glass in our DFT code, once with HSE06 and twice with dielectric-dependent PBE0, 4 runs (133 atoms): 159 to 554 s each on 16 vCPUs (AMD EPYC).", "r²SCAN relaxation of the glass in our DFT code, with no result, 2 runs: 426 to 489 s each on 16 vCPUs (AMD EPYC, Intel Xeon).", "melt and quench of the film with PET-MAD, 16 runs (160 atoms): 2,621 to 3,256 s each on 4 vCPUs (AMD EPYC).", "relaxation of the sheet on the film with PET-MAD and D3, 16 runs (196 atoms): 374 to 828 s each on 4 vCPUs (AMD EPYC, Intel Xeon).", "r²SCAN+rVV10 relaxation of the stack in our DFT code, 16 runs (196 atoms): 67 to 146 s each on 16 vCPUs (AMD EPYC)."]}